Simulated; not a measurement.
{"formula": "La4Sn2O", "space_group": "I4/mmm", "property": "plasma frequency and Fermi velocity", "method": {"name": "r²SCAN", "program": "The DFT code and BoltzTraP2 26.3.1", "known_error": "In our tests on 28 metals, its plasma frequencies missed the measured ones by 13% in the median and were mostly too high, most of all in the magnets Fe and FeSn, at 1.7 and 2.6 times the measured."}, "notes": ["BoltzTraP2 interpolated the bands from 244 irreducible k-points. The sums over the Fermi surface are at 300 K, without spin–orbit coupling. The plasma frequency is Drude's, unscreened. All electrons are taken to have one mean free path λ, which isn't calculated. Correlations that make electrons heavier are left out.", "These are the figures of the magnetic order that is given, and can change much with that order.", "The remaining notes are on the crystal's structure and ground state.", "r²SCAN can give a metal moments that are too large, or that the real one lacks, and can choose the wrong order."], "structure": {"cell": {"a": 4.851, "c": 17.877}, "sites": [["La", "4c", 0, 0.5, 0], ["La", "4e", 0, 0, 0.1767], ["Sn", "4e", 0, 0, 0.3624], ["O", "2a", 0, 0, 0]], "relaxed_in": "r²SCAN", "starting_structure": "a calculated one from the Alexandria database"}, "values": {"plasma_frequency_eV": 2.14, "rms_fermi_velocity_1e5_m_per_s": 3.49, "resistivity_times_mean_free_path_1e-16_ohm_m2": 39.3, "lowest_plasma_frequency_eV": 1.95, "highest_plasma_frequency_eV": 2.23, "resistivity_times_mean_free_path_along_best_axis_1e-16_ohm_m2": 38.0, "resistivity_times_mean_free_path_along_worst_axis_1e-16_ohm_m2": 42.3, "spin_polarisation_of_current_percent": 39}, "ground_state": {"method": "r²SCAN", "program": "dft", "energy_above_hull_meV_per_atom": 34, "magnetic_order": "ferromagnetic"}, "notes_on_the_results": {"notes": ["The plasma frequency is 2.23 eV in the ab plane and 1.95 along c, with a root mean square of 2.14.", "The resistivity times λ is 38.0 × 10⁻¹⁶ Ω m² in the ab plane and 42.3 along c, with a harmonic mean of 39.3.", "The mean plasma frequency is 1.78 eV for the majority spin and 1.19 eV for the minority spin, which add in squares. In these sums the two spins have 0.31 and 0.12 states per eV and atom, with root-mean-square velocities of 3.41 and 3.70 × 10⁵ m/s. With one relaxation time, the current's spin polarisation is 39%, in favour of the majority spin."]}, "run_times": {"this_property": ["r²SCAN single point with band energies, 5 runs (7 atoms, 392 k-points, spin-polarised): from 11 s (bands at 46 k-points) to 31 s (bands at 244 k-points) on 16 vCPUs (AMD EPYC), summing to 1.8 min.", "BoltzTraP2, band interpolation and Boltzmann transport, 3 runs (7 atoms): from 3 s (10 bands, 46 irreducible k-points) to 3 s (11 bands, 244 irreducible k-points) on 4 vCPUs (Intel Xeon), summing to 9 s.", "Together these used 30 vCPU-minutes."]}}